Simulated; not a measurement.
{"film": "amorphous In–Ga–Zn oxide (In:Ga:Zn = 1:2:1)", "defect": "one H in an oxygen vacancy", "method": "Plane-wave PAW DFT in our DFT code, at the one k-point (¼, ¼, ¼) and at the film's own fixed lattice. r²SCAN found the structures, with the middle of a smooth cutoff at 330 eV in the searches and then at 540 eV. HSE06, DD-PBE0 and HISS are single points at those structures, at 510 eV. DD-PBE0 has 1/ε∞ = 0.287 of exact exchange, by the film's calculated ε∞, and HISS is a double range-separated hybrid. An even number of electrons was relaxed without spin, and then tested for a lower magnetic state in r²SCAN, but in the hybrids only at saddles with a narrow gap. \"HSE06, relaxed\" is no single point, but has each structure converged again in HSE06. At each charge DFT relaxed starting structures about the site, and for a full shell that stayed there a learned potential proposed more. The lowest form at the site was taken, which needn't be the lowest in the cell. Where hops were searched, it then settled, step by step, into any lower minimum that it reaches with its electrons kept, either over less than 0.2 eV or, if that minimum is no hop away, by a way no higher than its lowest hop. Values are for the settled form unless they say otherwise. Only forms with the H on metal were searched, and a hydroxyl beside trapped electrons may lie lower. Further electrons count as the defect's if a metal within 4.2 Å of the H has a good share of them, so their trap may be a new bond beside it. Some starts at −1 moved metals or an O by 1 to 3 Å to make room for one, and how fast such a form arises is unknown. The learned potential followed up only the first round of those starts, and only where that gave a new or lower form. A formation energy has the Fermi level at the conduction edge, counts O from ½O₂ and H from ½H₂ at rest, and has Kumagai and Oba's correction for a charge's images. A level (q/q′) is the Fermi level at which those charges tie. Levels are counted from the same method's conduction edge in the perfect cell, with its atoms at rest, so a negative one is in the gap and a positive one in the band. A hop moves an O or H by over 1.5 Å to another site, or changes what an H is bonded to. It keeps any trapped electrons at every minimum and saddle on its way, and in r²SCAN has a barrier back of at least 0.15 eV. Its barrier is r²SCAN's highest saddle over the start, with no zero-point energy or correction for images. Where it has several, those within 0.1 eV of that one were tested too, and some lower ones, as where its prefactor is large. Its rate adds the waiting time over any of them that lengthens the wait by a quarter or more in some method. An untested one may still be the slowest. A rate is along that one way, and counts no time in any minimum but the start. A hop's end may fall further. A single hop may be undone, so these aren't the activation energies of diffusion. Rates are from harmonic transition-state theory with quantum modes and no thermal expansion, times Skodje and Truhlar's tunnelling factor for a parabolic barrier. A prefactor is one saddle's rate divided by exp(−barrier/kT), so it includes the zero-point energy, which the barrier leaves out. Every method's rate has r²SCAN's prefactor, in which any other mode within 15 cm⁻¹ of zero counts as 15. A site that has no such form, as one that traps nothing, has no value. A hop is a site's lowest of its sort in r²SCAN, even where the defect would sooner ionise. A site has no value where none of that sort was converged, and may have none where its search suggests a lower one, so those that have one needn't be typical. Nor has it one in a method in which the hop is shallow, with a filled level at its start or a counted saddle over the conduction edge or within 0.3 eV of it. Two sites of a cell that give the same values, as where they lead to one form, count once. Each quantity is over the sites that have it in all the methods shown, and a method that lacks over a fifth of its sites isn't shown. Sites are grouped by the metals about the vacant site, the hydroxyl's O or the hydride, and for a level about the O that was taken out.", "film's_making": "The film is modelled by 8 cubic, periodic and stoichiometric cells of 171 atoms, with no surface and no hydrogen of their own. A learned potential cooled each from a melt, at 10 K/ps from 1,900 to 700 K, at no pressure. r²SCAN relaxed the cells to zero pressure, though a cube keeps a shear stress of about 1 GPa, and aged them: it put a vacancy (neutral, and +2) or a proton at each O, or a hydride beside each metal atom, relaxed, undid that and relaxed again, and kept any form that was over 0.04 eV lower with no O–O or metal–metal bond. A wider search can still find lower ones. A sputtered or ALD film isn't made so, and its structure may differ.", "known_errors": {"levels": "At 34 sites r²SCAN's search was repeated with twice the effort and another seed. Of their 60 forms, 49 kept their energy within 0.05 eV. Seven came out lower, by up to 0.4 eV (about 30% of r²SCAN's gap), and four higher, by up to 0.75. Forms in five compositions were relaxed again in cells eight times as large, in r²SCAN at the lower cutoff and with no new search. Some bare vacancies then gave their electrons to the band, and fell by 0.4 to 1.5 eV (30% of r²SCAN's gap or more), so the small cell can hold forms that a film wouldn't. They were all three neutral ones whose filled level lay within 0.3 eV of the conduction edge, three of 13 from there to 0.7, and seven of nine at +1 within 0.6, but none of 13 deeper forms. With electrons kept at the defect, 39 levels moved by 0.05 eV (root mean square; 4% of that gap), and 81 formation energies by 0.06, but 20 others, in which more than five atoms move over 0.5 Å, by 0.18 (15%). At the same structures, 16 r²SCAN levels differed in VASP by 0.04 eV, and 40 formation energies by 0.07 (root mean squares; 3 and 5% of the gap). From each method's conduction edge, 29 levels lay on average 0.57 eV higher in r²SCAN than in the RPA with G₀W₀'s edge, and 0.40 higher in HSE06 (19 and 14% of G₀W₀'s gap). DD-PBE0's and HISS's differed from the RPA's by 2 and 5% of it (root mean squares), though their gaps are 17% wider. Those tests were made before starts that rearrange the film were added at −1. With about twice the starts, that form's energy then stayed within 0.05 eV at 11 of 16 sites, fell at two, by up to 0.7 eV (about half of r²SCAN's gap), and rose at three, by up to 0.5. In cells eight times as large, 20 forms with two electrons trapped beside one H were relaxed again too. Five of the nine whose filled level lay over r²SCAN's conduction edge or within 0.3 eV of it gave them to the band, but none of 11 deeper ones. With their electrons kept, their levels moved by 0.05 eV (root mean square; 3% of r²SCAN's gap). ", "hops": "At 34 sites r²SCAN's search was repeated with twice the effort and another seed. Of their 50 lowest barriers, 37 stayed within 0.05 eV. The rest moved by a median of 24%, and three several-fold, mostly as the defect began in another form. At the full cutoff and with opposite finite differences, 12 hops' r²SCAN prefactors moved by 0.08 of a decade (root mean square; 20%), but the harmonic approximation itself wasn't tested. Converged again in cells eight times as large, in r²SCAN at the lower cutoff, 61 barriers moved by 0.10 eV (root mean square; 12% of their mean), and most where the defect rearranges the film widely. Nine more had saddles whose filled level lay over r²SCAN's conduction edge or within 0.3 eV of it, and at least four of those ionised. Even with their electrons kept at the defect, the nine fell by 25% on average (17% in HSE06 at those structures), and two by over 75%. At the same structures, 31 r²SCAN barriers differed in VASP by 0.05 eV (root mean square; 6%). Against the RPA at the same structures, 36 barriers of defects with H were on average 12% lower in r²SCAN, and 7 to 8% in HSE06 and DD-PBE0, while HISS's scattered by 12%. For 24 of bare vacancies, the root mean square difference was 5% in HSE06 and DD-PBE0, 10% in r²SCAN and 14% in HISS."}, "lab_check": {"levels": "We found no measured thermodynamic level or formation energy of this defect in an amorphous film, so those and their trends with composition are unchecked. In crystalline ZnO, r²SCAN makes H on an O site a shallow donor, as is observed. Five of hydrogen's harmonic wavenumbers in crystalline ZnO and In₂O₃ were 5.3% from measured ones in r²SCAN (root mean square, with the stretches' anharmonicity taken out), which just misses our bar of 5%. This defect's two were 8% low and 5% high. HSE06's gap of amorphous InGaZnO₄ is 21% under measured ones, and DD-PBE0's and HISS's are 8 to 9% over.", "hops": "We found no measured barrier or rate that is known to be this defect's, so these values are unchecked. Models of films' anneals and transistors' drift that were built on like calculations have missed their tests against measurements."}, "density_g/cm³": 5.66, "sites": "24 in 8 cells, each chosen at random, apart from its cell's others", "of_which_are_in_a_lower_form_of_their_cell,_to_which_the_defect_led,_and_needn't_be_typical": 1, "mean_gap_eV": {"r²SCAN": 1.59, "HSE06": 2.74, "DD-PBE0": 3.81, "HISS": 3.68, "HSE06, relaxed": 2.79}, "sites_that_trap_no_further_electrons_in_r²SCAN,_which_alone_searched_them": 0, "other_sites_by_their_stable_charge_at_the_conduction_edge,_before_any_hop": {"r²SCAN": {"+1": 23, "−1": 1}, "HSE06": {"+1": 23, "−1": 1}, "DD-PBE0": {"+1": 16, "−1": 8}, "HISS": {"+1": 17, "−1": 7}, "HSE06, relaxed": {"+1": 22, "−1": 1}}, "sites_whose_lowest_way_out_found_in_r²SCAN_is_to_ionise,_by_charge": {"+1": 2}, "the level (+1/−1) from the conduction edge, in eV": {"sites": 23, "mean": {"r²SCAN": 0.71, "HSE06": 0.5, "DD-PBE0": 0.07, "HISS": 0.21, "HSE06, relaxed": 0.46}, "standard_deviation": {"r²SCAN": 0.3, "HSE06": 0.32, "DD-PBE0": 0.33, "HISS": 0.34, "HSE06, relaxed": 0.32}, "least": {"r²SCAN": -0.33, "HSE06": -0.57, "DD-PBE0": -1.0, "HISS": -0.88, "HSE06, relaxed": -0.59}, "most": {"r²SCAN": 1.08, "HSE06": 0.88, "DD-PBE0": 0.45, "HISS": 0.64, "HSE06, relaxed": 0.84}, "HSE06's_mean_by_the_metals": {"InGa2": "0.40 at 6 sites", "InGa2Zn": "0.52 at 3 sites", "InGaZn": "0.51 at 4 sites"}, "note": "At 7 of those 23 sites it rests on a form that is shallow in r²SCAN, with a filled level over the conduction edge or within 0.3 eV of it, and half or more of such forms ionised in a larger cell."}, "the level (+1/−1) from the conduction edge once each charge has made the most downhill of its lowest few hops, if any, in eV": {"sites": 23, "mean": {"r²SCAN": 0.8, "HSE06": 0.61, "DD-PBE0": 0.18, "HISS": 0.31, "HSE06, relaxed": 0.58}, "standard_deviation": {"r²SCAN": 0.27, "HSE06": 0.29, "DD-PBE0": 0.29, "HISS": 0.31, "HSE06, relaxed": 0.28}, "least": {"r²SCAN": -0.09, "HSE06": -0.26, "DD-PBE0": -0.7, "HISS": -0.6, "HSE06, relaxed": -0.29}, "most": {"r²SCAN": 1.28, "HSE06": 1.14, "DD-PBE0": 0.7, "HISS": 0.83, "HSE06, relaxed": 1.11}, "HSE06's_mean_by_the_metals": {"InGa2": "0.54 at 6 sites", "InGa2Zn": "0.74 at 3 sites", "InGaZn": "0.51 at 4 sites"}, "note": "At 7 of those 23 sites it rests on a form that is shallow in r²SCAN, with a filled level over the conduction edge or within 0.3 eV of it, and half or more of such forms ionised in a larger cell."}, "the formation energy at charge +1, in eV": {"sites": 24, "mean": {"r²SCAN": 3.18, "HSE06": 3.24, "DD-PBE0": 3.72, "HISS": 3.85, "HSE06, relaxed": 3.27}, "standard_deviation": {"r²SCAN": 0.34, "HSE06": 0.34, "DD-PBE0": 0.34, "HISS": 0.36, "HSE06, relaxed": 0.34}, "least": {"r²SCAN": 2.36, "HSE06": 2.53, "DD-PBE0": 3.03, "HISS": 3.23, "HSE06, relaxed": 2.55}, "most": {"r²SCAN": 3.93, "HSE06": 4.08, "DD-PBE0": 4.58, "HISS": 4.77, "HSE06, relaxed": 4.1}, "HSE06's_mean_by_the_metals": {"InGa2": "3.33 at 7 sites", "InGa2Zn": "3.34 at 3 sites", "InGaZn": "3.09 at 4 sites"}}, "the formation energy at charge −1, in eV": {"sites": 23, "mean": {"r²SCAN": 4.6, "HSE06": 4.24, "DD-PBE0": 3.86, "HISS": 4.28, "HSE06, relaxed": 4.2}, "standard_deviation": {"r²SCAN": 0.47, "HSE06": 0.48, "DD-PBE0": 0.48, "HISS": 0.51, "HSE06, relaxed": 0.47}, "least": {"r²SCAN": 3.27, "HSE06": 2.95, "DD-PBE0": 2.58, "HISS": 3.01, "HSE06, relaxed": 2.92}, "most": {"r²SCAN": 5.34, "HSE06": 5.03, "DD-PBE0": 4.66, "HISS": 5.15, "HSE06, relaxed": 4.96}, "HSE06's_mean_by_the_metals": {"InGa2": "4.16 at 6 sites", "InGa2Zn": "4.38 at 3 sites", "InGaZn": "4.10 at 4 sites"}, "note": "At 7 of those 23 sites it rests on a form that is shallow in r²SCAN, with a filled level over the conduction edge or within 0.3 eV of it, and half or more of such forms ionised in a larger cell."}, "the trapped electrons' Kohn–Sham level, where it's the highest filled one, at charge −1, from the conduction edge, in eV": {"sites": 23, "mean": {"r²SCAN": -0.58, "HSE06": -1.23, "DD-PBE0": -2.18, "HISS": -1.79, "HSE06, relaxed": -1.28}, "standard_deviation": {"r²SCAN": 0.35, "HSE06": 0.39, "DD-PBE0": 0.41, "HISS": 0.44, "HSE06, relaxed": 0.37}, "least": {"r²SCAN": -1.17, "HSE06": -1.9, "DD-PBE0": -2.87, "HISS": -2.53, "HSE06, relaxed": -1.91}, "most": {"r²SCAN": 0.04, "HSE06": -0.6, "DD-PBE0": -1.55, "HISS": -1.18, "HSE06, relaxed": -0.67}, "HSE06's_mean_by_the_metals": {"InGa2": "-1.42 at 6 sites", "InGa2Zn": "-1.02 at 3 sites", "InGaZn": "-1.13 at 4 sites"}, "note": "It leaves out any site whose level is buried in the valence band in one of these methods, and so may be too shallow. At 7 of those 23 sites it rests on a form that is shallow in r²SCAN, with a filled level over the conduction edge or within 0.3 eV of it, and half or more of such forms ionised in a larger cell."}, "the energy of filling the same site's vacancy from H₂, from charge 0 to +1, for each H and with electrons at the conduction edge, in eV": {"sites": 20, "mean": {"r²SCAN": -0.55, "HSE06": -0.3, "DD-PBE0": 0.1, "HISS": -0.1, "HSE06, relaxed": -0.26}, "standard_deviation": {"r²SCAN": 0.33, "HSE06": 0.35, "DD-PBE0": 0.36, "HISS": 0.38, "HSE06, relaxed": 0.34}, "least": {"r²SCAN": -1.22, "HSE06": -0.92, "DD-PBE0": -0.5, "HISS": -0.67, "HSE06, relaxed": -0.86}, "most": {"r²SCAN": 0.03, "HSE06": 0.37, "DD-PBE0": 0.81, "HISS": 0.68, "HSE06, relaxed": 0.39}, "HSE06's_mean_by_the_metals": {"InGa2": "-0.28 at 7 sites", "InGa2Zn": "-0.10 at 3 sites"}}, "the energy of filling the same site's vacancy from H₂, from charge +2 to +1, for each H and with electrons at the conduction edge, in eV": {"sites": 19, "mean": {"r²SCAN": -0.54, "HSE06": -0.74, "DD-PBE0": -1.21, "HISS": -1.2, "HSE06, relaxed": -0.77}, "standard_deviation": {"r²SCAN": 0.52, "HSE06": 0.53, "DD-PBE0": 0.53, "HISS": 0.55, "HSE06, relaxed": 0.53}, "least": {"r²SCAN": -1.61, "HSE06": -1.78, "DD-PBE0": -2.25, "HISS": -2.27, "HSE06, relaxed": -1.83}, "most": {"r²SCAN": 0.28, "HSE06": 0.05, "DD-PBE0": -0.43, "HISS": -0.34, "HSE06, relaxed": 0.06}, "HSE06's_mean_by_the_metals": {"InGa2": "-0.33 at 6 sites", "InGa2Zn": "-0.91 at 3 sites"}}, "the barrier of the lowest hop found at charge +1 (H moves among the metals), in eV": {"sites": 15, "mean": {"r²SCAN": 1.58, "HSE06": 1.61, "DD-PBE0": 1.62, "HISS": 1.69, "HSE06, relaxed": 1.61}, "standard_deviation": {"r²SCAN": 0.48, "HSE06": 0.48, "DD-PBE0": 0.48, "HISS": 0.49, "HSE06, relaxed": 0.48}, "least": {"r²SCAN": 1.01, "HSE06": 1.0, "DD-PBE0": 1.01, "HISS": 1.02, "HSE06, relaxed": 1.01}, "most": {"r²SCAN": 2.64, "HSE06": 2.67, "DD-PBE0": 2.69, "HISS": 2.8, "HSE06, relaxed": 2.67}, "note": "In r²SCAN the defect would probably ionise first at 1 of them."}, "log10 of the rate per second of the lowest hop found at charge +1 (H moves among the metals), at 100 °C": {"sites": 14, "mean": {"r²SCAN": -7.4, "HSE06": -7.7, "DD-PBE0": -8.0, "HISS": -8.9, "HSE06, relaxed": -7.7}, "standard_deviation": {"r²SCAN": 6.8, "HSE06": 6.9, "DD-PBE0": 6.9, "HISS": 7.0, "HSE06, relaxed": 6.9}}, "log10 of the rate per second of the lowest hop found at charge +1 (H moves among the metals), at 250 °C": {"sites": 14, "mean": {"r²SCAN": -1.4, "HSE06": -1.7, "DD-PBE0": -1.8, "HISS": -2.5, "HSE06, relaxed": -1.7}, "standard_deviation": {"r²SCAN": 5.0, "HSE06": 5.0, "DD-PBE0": 5.0, "HISS": 5.1, "HSE06, relaxed": 5.0}}, "log10 of the rate per second of the lowest hop found at charge +1 (H moves among the metals), at 400 °C": {"sites": 14, "mean": {"r²SCAN": 1.9, "HSE06": 1.7, "DD-PBE0": 1.6, "HISS": 1.1, "HSE06, relaxed": 1.7}, "standard_deviation": {"r²SCAN": 3.9, "HSE06": 4.0, "DD-PBE0": 4.0, "HISS": 4.1, "HSE06, relaxed": 4.0}}, "the barrier of the lowest hop found at charge +1 (from H on metal to a hydroxyl), in eV": {"sites": 21, "mean": {"r²SCAN": 1.23, "HSE06": 1.28, "DD-PBE0": 1.34, "HISS": 1.5, "HSE06, relaxed": 1.29}, "standard_deviation": {"r²SCAN": 0.27, "HSE06": 0.3, "DD-PBE0": 0.31, "HISS": 0.35, "HSE06, relaxed": 0.29}, "least": {"r²SCAN": 0.83, "HSE06": 0.85, "DD-PBE0": 0.88, "HISS": 0.93, "HSE06, relaxed": 0.85}, "most": {"r²SCAN": 1.81, "HSE06": 1.85, "DD-PBE0": 1.91, "HISS": 2.13, "HSE06, relaxed": 1.85}, "HSE06's_mean_by_the_metals": {"InGa2": "1.27 at 7 sites", "InGaZn": "1.41 at 4 sites"}, "note": "In r²SCAN the defect would probably ionise first at 2 of them."}, "log10 of the rate per second of the lowest hop found at charge +1 (from H on metal to a hydroxyl), at 100 °C": {"sites": 21, "mean": {"r²SCAN": -2.0, "HSE06": -2.7, "DD-PBE0": -3.4, "HISS": -5.6, "HSE06, relaxed": -2.7}, "standard_deviation": {"r²SCAN": 3.6, "HSE06": 3.9, "DD-PBE0": 4.1, "HISS": 4.6, "HSE06, relaxed": 3.9}}, "log10 of the rate per second of the lowest hop found at charge +1 (from H on metal to a hydroxyl), at 250 °C": {"sites": 21, "mean": {"r²SCAN": 2.4, "HSE06": 1.9, "DD-PBE0": 1.3, "HISS": -0.2, "HSE06, relaxed": 1.8}, "standard_deviation": {"r²SCAN": 2.6, "HSE06": 2.8, "DD-PBE0": 2.9, "HISS": 3.3, "HSE06, relaxed": 2.8}}, "log10 of the rate per second of the lowest hop found at charge +1 (from H on metal to a hydroxyl), at 400 °C": {"sites": 21, "mean": {"r²SCAN": 4.8, "HSE06": 4.5, "DD-PBE0": 4.0, "HISS": 2.8, "HSE06, relaxed": 4.4}, "standard_deviation": {"r²SCAN": 2.0, "HSE06": 2.2, "DD-PBE0": 2.3, "HISS": 2.6, "HSE06, relaxed": 2.2}}}